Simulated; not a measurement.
{"material": "amorphous SiO₂/largely crystalline HfO₂ with an oxide layer of 50% Dy and 50% V", "family": "dipole layers between amorphous silica and largely crystalline hafnia", "design": {"dopant": "Dy", "codopant": "V", "share": 50}, "added_cations_1e14_per_cm2": {"Dy": 3.63, "V": 3.63}, "method": "Learned potentials made this structure. NEP89 quenched the two films, and PET-MAD relaxed them, and then, with every mass set to 25 u, melted the middle of the stack at 5000 K, held it at 3200 K for 4.5 ps, cooled it to 1400 K in 9 ps and then to 100 K, and relaxed it. r²SCAN in our DFT code at 500 eV (PAW, Γ point, dipole correction) then relaxed it for up to 12 steps, towards 0.12 eV/Å. Atoms tagged 0 stayed where the potentials put them, and those tagged 2 moved as one body. The undoped stacks' and crystalline oxides' values were calculated beforehand in our DFT code, with the same PAW files. A threshold shift is the vacuum step of a blank, which is the same stack with a layer of HfO₂, less this stack's. The learned potential is poor for open 4f shells, so it melted Y in place of Dy, and only the DFT relaxation tells the two apart. There Dy is trivalent, with its 4f electrons held in the core, so their levels are left out of the gap.", "check_against_measurements": "This method missed its check: for six elements, differences between mean shifts were 0.32 V off, where 0.25 was allowed and predicting no change gives 0.44. That supports a large change's direction, and not its size. The other quantities are unchecked. Measured with Dy alone, in other stacks: about −0.25 V from a 1 nm cap, of which an unknown share reached the interface (Van Elshocht et al., Journal of Vacuum Science and Technology B 27, 209, 2009). No measured shift was compared for V.", "limits": "There is no silicon channel, gate metal or fixed charge, and the layer was put at the interface by hand. The potentials have no explicit long-range electrostatics. PET-MAD's energies favour large dipoles more than r²SCAN's do, so it probably exaggerates differences between layers. The slab's free faces can set its gap. The melt's height is fixed by an assumed volume for each oxide, which the added thickness mostly repeats.", "note": "This is one small glass. Its step scatters from glass to glass by 0.6 to 1.2 V, depending on the layer, so only the mean of many is a prediction. A state's shares are as our DFT code divides it among the atoms, and another division would give other shares.", "caution": "Some of these results are doubtful; see the notes after them.", "zero_of_the_shifts": "The blank only adds HfO₂ to HfO₂, which should shift nothing, yet its vacuum step lies 0.26 ± 0.05 V from that of the stack with no layer, for an unknown cause. So the zero of these shifts is unsure by about that much, and those from the blank were mostly more negative than the measured ones.", "threshold_shift_of_all_cells_V": {"mean": -0.297, "standard_error": 0.083, "cells": 126, "mean_from_the_stack_with_no_layer": -0.037}, "r2SCAN": {"vacuum_step_hafnia_less_silica_eV": -1.474, "slab_gap_eV": 1.909, "highest_filled_state_shares": {"Si": 0.01, "O": 0.95, "Hf": 0.02, "V": 0.0, "Dy": 0.01}, "lowest_empty_state_shares": {"Si": 0.01, "O": 0.22, "Hf": 0.01, "V": 0.76, "Dy": 0.0}, "threshold_shift_V": 0.233, "largest_force_left_eV_per_angstrom": 0.746, "dopants": {"Dy": {"effective_coordination_number": 5.75, "oxygen_bond_angstrom": 2.267, "share_of_its_oxygens_on_Si": 0.36, "share_of_its_oxygens_on_Hf": 0.55}, "V": {"effective_coordination_number": 3.75, "oxygen_bond_angstrom": 1.718, "share_of_its_oxygens_on_Si": 0.25, "share_of_its_oxygens_on_Hf": 0.44}}, "Si_O_Si_bridges": 42, "oxygens_on_one_Si": 12, "O_O_bonds": 0}, "structure_from_the_learned_potentials": {"cell_angstrom": [10.5, 10.5, 30.0], "elements": "Si Si O O O O Si Si O Si Si Si O O Si O O O O O Si Si Si O Si Si O O Si Si O Si O O O O O Si Si O O O O O O O O O O O Si O Si O O O Si O O O Si O O O O O O O O Si Si O O O O O Hf Hf Hf O O O Hf O O O O O Hf O Hf O Hf O O O O Hf O O Hf O Hf Hf Hf O O Hf Hf O Hf O O O O O Hf O O O O O Hf Hf Hf O Hf O Hf O O O O O O Hf O O O O O Hf O Hf O O V Dy O Dy Dy O O O O O V O O O V V O O Dy O O O", "tags": "111011101000100000101010100111110001000011100110010010100101111001100101112111111212122221212121122212221112112222121112212121122211112222221121111111111111111111111111", "positions_angstrom": [[2.294, 0.509, 12.401], [8.132, 1.057, 9.418], [2.134, 5.732, 9.77], [2.651, 1.291, 7.435], [3.027, 4.066, 14.23], [2.481, 9.151, 16.081], [0.152, 6.649, 16.577], [8.625, 1.405, 6.326], [2.719, 7.854, 19.287], [2.862, 2.906, 7.366], [1.826, 6.92, 8.718], [10.411, 3.842, 6.276], [4.288, 7.999, 10.518], [6.499, 3.457, 7.599], [7.624, 4.631, 7.643], [4.256, 3.054, 6.444], [7.015, 5.874, 6.819], [8.949, 10.359, 5.903], [7.32, 4.372, 16.52], [7.37, 8.236, 5.777], [9.867, 0.533, 11.907], [3.783, 0.12, 7.473], [3.457, 4.786, 9.942], [3.461, 9.398, 6.442], [1.898, 0.003, 15.477], [7.291, 8.768, 8.984], [8.755, 1.414, 7.969], [6.926, 4.38, 11.651], [10.018, 3.441, 12.592], [7.952, 3.95, 10.502], [9.445, 1.928, 12.684], [5.491, 6.961, 10.612], [2.096, 7.242, 5.572], [6.136, 8.044, 8.094], [7.091, 1.838, 5.84], [9.896, 3.206, 16.501], [9.135, 4.276, 7.189], [0.604, 6.722, 6.06], [6.324, 7.329, 6.63], [3.176, 3.6, 8.824], [3.112, 1.894, 12.612], [0.935, 0.784, 11.604], [7.567, 2.431, 10.062], [7.843, 4.937, 9.207], [9.776, 2.42, 5.694], [6.953, 7.773, 10.293], [1.781, 8.317, 9.604], [1.421, 3.504, 6.859], [3.222, 7.095, 7.895], [9.42, 4.078, 11.219], [3.409, 7.758, 6.417], [8.639, 8.682, 8.024], [6.668, 5.473, 12.826], [4.869, 7.239, 5.908], [1.953, 10.424, 13.872], [10.0, 7.893, 5.795], [8.78, 8.806, 6.376], [3.05, 9.932, 11.485], [7.026, 10.352, 9.231], [7.943, 6.23, 13.389], [2.729, 3.473, 12.719], [5.615, 6.52, 12.174], [3.44, 4.219, 11.471], [5.224, 0.85, 7.248], [3.758, 9.966, 8.934], [1.119, 3.563, 12.538], [4.882, 5.624, 9.799], [0.204, 5.249, 5.439], [0.657, 6.54, 7.677], [3.168, 9.066, 10.13], [5.748, 2.313, 6.727], [9.232, 0.477, 10.416], [5.718, 1.314, 18.344], [6.194, 2.546, 20.861], [7.901, 2.471, 24.556], [5.869, 1.588, 13.387], [3.656, 8.615, 17.562], [5.143, 4.434, 20.419], [4.404, 7.814, 20.528], [6.198, 9.308, 20.954], [0.933, 9.625, 20.808], [2.651, 5.976, 24.549], [7.487, 8.829, 19.351], [10.342, 2.474, 24.498], [9.24, 5.797, 16.524], [7.903, 5.97, 24.551], [2.644, 9.475, 24.553], [10.296, 7.726, 22.542], [9.047, 7.723, 24.128], [5.355, 8.348, 18.906], [6.46, 9.471, 23.028], [1.128, 2.236, 20.927], [9.048, 0.72, 24.13], [3.762, 9.906, 20.684], [7.573, 4.218, 22.739], [7.533, 8.972, 14.981], [3.615, 5.63, 20.048], [3.794, 0.722, 24.128], [5.046, 0.721, 22.544], [7.576, 0.718, 22.742], [2.281, 5.819, 18.472], [5.047, 7.72, 22.542], [3.794, 7.724, 24.125], [3.797, 4.223, 24.13], [9.613, 0.547, 20.603], [1.384, 5.589, 16.391], [2.57, 1.433, 15.988], [1.211, 5.976, 23.022], [5.441, 0.714, 20.317], [6.014, 6.121, 20.943], [6.461, 5.97, 23.027], [7.574, 7.722, 22.74], [5.046, 4.221, 22.545], [10.298, 0.722, 22.543], [6.259, 4.5, 18.773], [10.343, 5.975, 24.496], [7.84, 5.724, 18.093], [7.914, 2.568, 14.865], [0.691, 5.988, 20.793], [2.324, 7.726, 22.734], [2.326, 0.725, 22.737], [0.34, 0.84, 18.863], [6.46, 2.468, 23.028], [3.998, 1.879, 17.533], [1.208, 9.475, 23.023], [9.36, 9.266, 18.236], [2.282, 0.632, 20.041], [10.338, 9.475, 24.498], [1.211, 2.474, 23.025], [2.649, 2.475, 24.554], [3.753, 2.073, 19.772], [5.2, 2.601, 15.874], [3.34, 3.809, 17.27], [8.986, 4.438, 19.022], [5.085, 9.471, 24.496], [9.048, 4.219, 24.126], [5.091, 2.471, 24.502], [5.093, 5.975, 24.502], [7.896, 9.471, 24.561], [2.325, 4.224, 22.739], [5.249, 9.348, 16.472], [10.496, 3.965, 20.3], [10.297, 4.22, 22.54], [10.384, 7.761, 20.185], [3.056, 0.134, 18.223], [5.761, 6.857, 15.336], [6.207, 2.688, 14.459], [7.601, 2.56, 18.8], [8.541, 7.039, 19.6], [1.557, 3.497, 15.911], [4.582, 5.018, 15.774], [1.254, 4.13, 18.819], [3.701, 6.597, 17.173], [5.931, 4.457, 13.956], [8.947, 9.132, 20.809], [8.604, 1.129, 17.291], [6.445, 8.232, 16.001], [7.632, 0.422, 19.694], [9.711, 4.224, 14.029], [7.304, 7.684, 17.476], [8.773, 3.965, 15.573], [9.924, 0.196, 17.485], [0.5, 7.052, 18.178], [9.536, 9.701, 12.695], [9.093, 8.006, 13.866], [0.011, 7.746, 15.447], [0.33, 0.18, 15.982], [9.053, 2.448, 20.492]]}, "structure_after_r2SCAN": {"cell_angstrom": [10.5, 10.5, 30.0], "elements": "Si Si O O O O Si Si O Si Si Si O O Si O O O O O Si Si Si O Si Si O O Si Si O Si O O O O O Si Si O O O O O O O O O O O Si O Si O O O Si O O O Si O O O O O O O O Si Si O O O O O Hf Hf Hf O O O Hf O O O O O Hf O Hf O Hf O O O O Hf O O Hf O Hf Hf Hf O O Hf Hf O Hf O O O O O Hf O O O O O Hf Hf Hf O Hf O Hf O O O O O O Hf O O O O O Hf O Hf O O V Dy O Dy Dy O O O O O V O O O V V O O Dy O O O", "tags": "111011101000100000101010100111110001000011100110010010100101111001100101112111111212122221212121122212221112112222121112212121122211112222221121111111111111111111111111", "positions_angstrom": [[2.266, 0.484, 12.245], [8.118, 1.043, 9.396], [2.15, 5.732, 9.764], [2.651, 1.291, 7.435], [2.708, 4.016, 14.101], [1.866, 9.107, 15.862], [-0.318, 6.643, 16.309], [8.625, 1.405, 6.326], [2.301, 7.724, 18.915], [2.862, 2.906, 7.366], [1.826, 6.92, 8.718], [10.411, 3.842, 6.276], [4.334, 7.976, 10.476], [6.499, 3.457, 7.599], [7.624, 4.631, 7.643], [4.256, 3.054, 6.444], [7.015, 5.874, 6.819], [8.949, 10.359, 5.903], [6.827, 4.377, 16.093], [7.37, 8.236, 5.777], [9.942, 0.413, 11.785], [3.783, 0.12, 7.473], [3.479, 4.792, 9.913], [3.461, 9.398, 6.442], [1.386, -0.019, 15.217], [7.291, 8.768, 8.984], [8.755, 1.414, 7.969], [6.719, 4.256, 11.533], [10.053, 3.359, 12.483], [7.85, 3.9, 10.467], [9.626, 1.798, 12.619], [5.531, 6.94, 10.557], [2.096, 7.242, 5.572], [6.136, 8.044, 8.094], [7.091, 1.838, 5.84], [9.353, 3.292, 16.288], [9.135, 4.276, 7.189], [0.604, 6.722, 6.06], [6.324, 7.329, 6.63], [3.176, 3.6, 8.824], [3.035, 1.882, 12.497], [0.98, 0.629, 11.295], [7.503, 2.389, 10.015], [7.843, 4.937, 9.207], [9.776, 2.42, 5.694], [7.004, 7.758, 10.282], [1.797, 8.306, 9.619], [1.421, 3.504, 6.859], [3.222, 7.095, 7.895], [9.262, 4.042, 11.246], [3.409, 7.758, 6.417], [8.639, 8.682, 8.024], [6.419, 5.226, 12.785], [4.869, 7.239, 5.908], [1.733, 10.432, 13.656], [10.0, 7.893, 5.795], [8.78, 8.806, 6.376], [3.157, 9.887, 11.493], [7.026, 10.352, 9.231], [7.743, 5.688, 13.565], [2.637, 3.458, 12.561], [5.713, 6.513, 12.116], [3.51, 4.235, 11.437], [5.224, 0.85, 7.248], [3.758, 9.966, 8.934], [1.1, 3.54, 12.078], [4.91, 5.62, 9.738], [0.204, 5.249, 5.439], [0.657, 6.54, 7.677], [3.201, 9.043, 10.121], [5.748, 2.313, 6.727], [9.21, 0.43, 10.354], [5.22, 1.151, 18.001], [5.71, 2.401, 20.469], [7.405, 2.314, 24.163], [5.613, 1.353, 13.221], [3.208, 8.51, 17.166], [4.646, 4.278, 20.026], [3.965, 7.708, 20.135], [5.749, 9.153, 20.571], [0.476, 9.451, 20.445], [2.155, 5.819, 24.156], [7.004, 8.738, 18.878], [9.847, 2.317, 24.106], [8.774, 5.804, 16.307], [7.407, 5.813, 24.158], [2.148, 9.318, 24.16], [9.8, 7.57, 22.149], [8.551, 7.566, 23.735], [4.877, 8.366, 18.516], [5.964, 9.314, 22.635], [0.596, 2.05, 20.508], [8.552, 0.563, 23.738], [3.28, 9.741, 20.356], [7.078, 4.061, 22.346], [7.11, 8.735, 14.523], [3.135, 5.493, 19.719], [3.299, 0.565, 23.736], [4.551, 0.564, 22.151], [7.08, 0.562, 22.349], [1.841, 5.723, 18.131], [4.551, 7.563, 22.149], [3.299, 7.567, 23.732], [3.301, 4.066, 23.737], [9.137, 0.453, 20.206], [0.911, 5.588, 16.13], [2.01, 1.403, 15.799], [0.715, 5.819, 22.629], [4.954, 0.549, 19.932], [5.574, 5.944, 20.522], [5.965, 5.813, 22.634], [7.079, 7.565, 22.347], [4.551, 4.064, 22.152], [9.802, 0.565, 22.15], [5.682, 4.335, 18.313], [9.848, 5.818, 24.103], [7.304, 5.609, 17.765], [7.635, 2.708, 14.346], [0.211, 5.824, 20.431], [1.829, 7.57, 22.341], [1.83, 0.568, 22.344], [-0.212, 0.563, 18.434], [5.964, 2.311, 22.636], [3.507, 1.808, 17.239], [0.712, 9.319, 22.63], [8.6, 9.193, 17.499], [1.803, 0.44, 19.668], [9.843, 9.319, 24.105], [0.716, 2.318, 22.632], [2.154, 2.318, 24.161], [3.25, 1.937, 19.448], [4.846, 2.442, 15.66], [2.882, 3.756, 17.027], [8.427, 4.338, 18.726], [4.59, 9.314, 24.103], [8.552, 4.063, 23.733], [4.596, 2.314, 24.109], [4.597, 5.818, 24.109], [7.4, 9.314, 24.168], [1.83, 4.067, 22.346], [4.738, 9.163, 15.951], [9.992, 3.831, 19.905], [9.802, 4.064, 22.147], [9.908, 7.614, 19.862], [2.649, -0.002, 17.91], [5.252, 6.695, 14.824], [5.876, 2.513, 14.238], [7.078, 2.428, 18.432], [8.065, 6.967, 19.159], [1.025, 3.503, 15.608], [4.297, 4.823, 15.623], [0.716, 4.047, 18.413], [3.29, 6.487, 16.846], [5.438, 4.226, 13.671], [8.5, 9.028, 20.311], [8.074, 1.183, 16.837], [5.944, 8.04, 15.515], [7.16, 0.308, 19.3], [9.951, 4.052, 13.981], [6.657, 7.484, 17.054], [8.377, 4.083, 15.225], [9.315, 0.135, 16.994], [0.042, 7.072, 17.885], [9.564, 9.576, 12.553], [8.747, 7.854, 13.501], [-0.439, 7.672, 15.111], [-0.231, 0.167, 15.515], [8.55, 2.324, 20.103]]}, "notes_on_the_results": {"known_limit": "Where our DFT code holds a lanthanide's 4f shell in the core, it uses pslibrary's PAW files with an added f projector. That projector was set by agreement with VASP, so a repeat in VASP isn't wholly independent. "}, "run_times": ["melt and quench of 2 cells with the learned potential PET-MAD, 64 runs (168 atoms): 2,543 to 5,725 s each on 4 vCPUs (AMD EPYC, Intel Xeon).", "r²SCAN relaxation in our DFT code, 128 runs (168 atoms): 115 to 1,198 s each on 16 vCPUs (AMD EPYC, Intel Xeon).", "HSE06 single point in our DFT code, 4 runs (168 atoms): 693 to 1,513 s each on 16 vCPUs (AMD EPYC, Intel Xeon)."]}